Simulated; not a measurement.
{"formula": "NaNd2IrO6", "space_group": "P2_1/c", "property": "a calculation that gave no result", "of": {"calculation": "the vibrations' shifts with pressure"}, "method": {"name": "the vibrations' shifts with pressure, for the crystal as relaxed in r²SCAN", "program": "our DFT code"}, "notes": ["The remaining notes are on the crystal's structure and ground state.", "Nd is calculated as trivalent, with its 4f electrons held in the core, so their moment and levels are left out. Its PAW file is pslibrary's, regenerated with an added f projector that was set by agreement with VASP.", "r²SCAN can choose the wrong magnetic order, or give one to a crystal that really has none."], "caution": "The crystal's structure or ground state is in some doubt; see the notes after the results.", "structure": {"cell": {"a": 5.498, "b": 5.908, "c": 9.518, "beta": 123.13}, "sites": [["Na", "2a", 0, 0, 0], ["Nd", "4e", 0.2245, 0.0736, 0.7441], ["Ir", "2d", 0.5, 0, 0.5], ["O", "4e", 0.1493, 0.1753, 0.4468], ["O", "4e", 0.279, 0.722, 0.438], ["O", "4e", 0.3776, 0.0452, 0.2629]], "relaxed_in": "r²SCAN", "starting_structure": "a measured one from the Crystallography Open Database"}, "ground_state": {"method": "r²SCAN", "program": "our DFT code", "energy_above_hull_meV_per_atom": 0, "magnetic_order_without_4f_moments": "antiferromagnetic"}, "notes_on_the_results": {"notes": ["It was stopped before it finished.", "The remaining notes are on the crystal's structure and ground state.", "Without a U, the gap in r²SCAN of a compound with moments on an open d shell can be several times too narrow.", "The ground state leaves out spin–orbit coupling, which is strong on Ir, and can change or remove the moments, and with them the order and any gap.", "By the formula's charges, its Ir has four 5d electrons, and in an octahedron spin–orbit coupling usually leaves such an ion with no moment (J = 0). So the real crystal may well have no moments on Ir, and no order of them. In our tests K₂OsBr₆ and Ba₂YIrO₆ kept their moments even with the coupling, though both are really non-magnetic (Warzanowski et al., doi:10.1103/PhysRevB.108.125120, 2023; and Hammerath et al., arXiv:1707.06027, 2017)."]}, "run_times": {"this_calculation": ["Our DFT code, r²SCAN relaxation in a fixed cell, 9 runs (40 atoms, 84 k-points, spin-polarised): from 99 s (1 step) to 6.6 min (3 steps) on 16 vCPUs, summing to 38 min.", "Our DFT code, r²SCAN finite-difference Γ-point phonons with their ground state, unfinished (40 atoms, 84 k-points, spin-polarised): 7.3 h on 16 vCPUs (Intel Xeon).", "Together these used 127 vCPU-hours."]}}